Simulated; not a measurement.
{"material": "amorphous SiO₂/largely crystalline HfO₂ with an oxide layer of 50% Ga and 50% Ti", "family": "dipole layers between amorphous silica and largely crystalline hafnia", "design": {"dopant": "Ga", "codopant": "Ti", "share": 50}, "added_cations_1e14_per_cm2": {"Ga": 3.63, "Ti": 3.63}, "method": "Learned potentials made this structure. NEP89 quenched the two films, and PET-MAD relaxed them, and then, with every mass set to 25 u, melted the middle of the stack at 5000 K, held it at 3200 K for 4.5 ps, cooled it to 1400 K in 9 ps and then to 100 K, and relaxed it. r²SCAN at 500 eV (PAW, Γ point, dipole correction) then relaxed it for up to 12 steps, towards 0.12 eV/Å. Atoms tagged 0 stayed where the potentials put them, and those tagged 2 moved as one body. The undoped stacks' and crystalline oxides' values were calculated beforehand in the DFT code, with the same PAW files. A threshold shift is the vacuum step of a blank, which is the same stack with a layer of HfO₂, less this stack's.", "check_against_measurements": "This method missed its check: for six elements, differences between mean shifts were 0.32 V off, where 0.25 was allowed and predicting no change gives 0.44. That supports a large change's direction, and not its size. The other quantities are unchecked. No measured shift was compared for Ga. Measured with Ti alone, in other stacks: about +0.25 V for 1 nm of its oxide (Maeng et al., Applied Physics Letters 96, 082905, 2010).", "limits": "There is no silicon channel, gate metal or fixed charge, and the layer was put at the interface by hand. The potentials have no explicit long-range electrostatics. PET-MAD's energies favour large dipoles more than r²SCAN's do, so it probably exaggerates differences between layers. The slab's free faces can set its gap. The melt's height is fixed by an assumed volume for each oxide, which the added thickness mostly repeats.", "note": "This is one small glass. Its step scatters from glass to glass by 0.6 to 1.2 V, depending on the layer, so only the mean of many is a prediction. A state's shares are as the DFT code divides it among the atoms, and another division would give other shares.", "zero_of_the_shifts": "The blank only adds HfO₂ to HfO₂, which should shift nothing, yet its vacuum step lies 0.26 ± 0.05 V from that of the stack with no layer, for an unknown cause. So the zero of these shifts is unsure by about that much, and those from the blank were mostly more negative than the measured ones.", "threshold_shift_of_all_cells_V": {"mean": 0.102, "standard_error": 0.063, "cells": 127, "mean_from_the_stack_with_no_layer": 0.364}, "r2SCAN": {"vacuum_step_hafnia_less_silica_eV": -1.536, "slab_gap_eV": 3.473, "highest_filled_state_shares": {"O": 0.95, "Si": 0.0, "Hf": 0.01, "Ti": 0.01, "Ga": 0.02}, "lowest_empty_state_shares": {"O": 0.25, "Si": 0.01, "Hf": 0.01, "Ti": 0.72, "Ga": 0.01}, "threshold_shift_V": 0.121, "largest_force_left_eV_per_angstrom": 0.106, "dopants": {"Ga": {"effective_coordination_number": 3.86, "oxygen_bond_angstrom": 1.846, "share_of_its_oxygens_on_Si": 0.31, "share_of_its_oxygens_on_Hf": 0.46}, "Ti": {"effective_coordination_number": 4.49, "oxygen_bond_angstrom": 1.875, "share_of_its_oxygens_on_Si": 0.47, "share_of_its_oxygens_on_Hf": 0.27}}, "Si_O_Si_bridges": 42, "oxygens_on_one_Si": 12, "O_O_bonds": 0}, "structure_from_the_learned_potentials": {"cell_angstrom": [10.5, 10.5, 29.0], "elements": "O O O O O Si Si O Si Si Si O Si Si O O O Si O Si Si O O Si Si Si O O O O O Si O O O O O O O O Si O O O Si O O O O O O O O Si O O O Si Si O Si Si Si O Si O Si O O O O O Hf O O O Hf O Hf O O O O O O O Hf O O O Hf Hf O O O O Hf O O O O O O Hf Hf O Hf O Hf O O Hf O O Hf Hf O O Hf O Hf O Hf O Hf O Hf O O Hf O Hf O O Hf O O O O O O O Hf Hf O O O O Ti Ga Ti Ga Ga O O O Ga Ti O O O O O O Ti O", "tags": "1010110000001111001011010011000100110011101000010101110010110100101101102112222212121122122122212121111111122221112221122112111222121212212112111111111111111111111111", "positions_angstrom": [[9.488, 9.045, 12.46], [6.463, 9.793, 5.381], [8.547, 6.652, 12.059], [7.145, 3.904, 5.762], [7.155, 4.389, 12.192], [9.285, 0.933, 9.155], [5.062, 9.721, 6.219], [4.737, 3.018, 6.305], [2.286, 0.317, 6.298], [1.471, 7.931, 7.568], [6.609, 5.971, 8.654], [3.157, 4.156, 8.035], [0.69, 5.99, 14.537], [8.989, 7.705, 13.174], [1.404, 8.044, 9.208], [10.106, 7.128, 14.146], [5.326, 6.929, 8.28], [5.747, 4.28, 6.496], [1.937, 7.215, 11.752], [3.699, 2.698, 7.495], [10.441, 10.151, 11.735], [4.792, 3.294, 11.057], [3.79, 0.089, 5.662], [2.152, 5.64, 12.034], [8.681, 3.822, 6.33], [6.807, 9.943, 8.648], [9.761, 10.361, 10.265], [3.699, 8.685, 10.428], [4.597, 8.189, 6.109], [6.177, 4.528, 8.047], [0.676, 4.201, 8.674], [4.06, 2.086, 10.259], [8.748, 3.639, 7.95], [8.982, 10.395, 5.442], [7.72, 7.988, 14.194], [6.794, 5.984, 10.236], [1.889, 9.407, 7.01], [8.011, 6.479, 7.933], [9.717, 2.314, 9.873], [7.664, 0.788, 9.016], [2.135, 3.988, 9.341], [4.516, 2.015, 8.714], [5.084, 3.239, 13.802], [9.978, 0.842, 7.658], [9.97, 1.032, 6.042], [5.452, 10.163, 7.758], [8.366, 7.775, 5.619], [2.476, 2.55, 10.08], [2.732, 6.909, 7.315], [1.431, 9.637, 11.363], [0.962, 0.732, 5.434], [4.019, 8.035, 14.713], [4.397, 0.657, 10.953], [2.118, 8.375, 10.634], [9.45, 2.54, 5.683], [2.49, 1.681, 7.172], [5.024, 5.872, 16.11], [7.912, 9.303, 5.96], [4.922, 9.604, 10.971], [6.251, 9.342, 10.042], [9.066, 6.73, 6.674], [7.949, 5.413, 11.242], [4.341, 6.862, 6.97], [4.889, 5.607, 6.065], [3.072, 0.933, 16.391], [9.337, 5.275, 5.992], [9.704, 3.784, 9.229], [5.378, 9.174, 12.474], [0.046, 7.358, 7.004], [2.186, 5.05, 10.538], [9.153, 4.802, 10.348], [7.828, 9.237, 7.594], [9.603, 9.349, 22.079], [1.598, 6.027, 19.321], [5.572, 6.392, 13.554], [0.215, 0.599, 21.8], [6.934, 7.599, 23.17], [5.783, 2.349, 23.609], [4.343, 2.347, 22.09], [2.975, 9.341, 23.552], [9.348, 9.255, 19.885], [0.53, 5.85, 23.615], [2.892, 4.554, 15.176], [5.783, 5.852, 23.609], [6.834, 2.276, 19.736], [9.367, 2.349, 19.949], [6.935, 4.1, 23.175], [2.973, 5.844, 23.563], [4.038, 9.32, 20.018], [0.216, 4.098, 21.803], [9.6, 2.35, 22.082], [2.839, 7.682, 19.436], [2.938, 0.598, 21.604], [5.463, 4.097, 21.794], [2.974, 2.34, 23.568], [6.903, 9.378, 19.152], [9.601, 5.85, 22.078], [1.596, 2.288, 19.839], [0.531, 2.347, 23.619], [6.688, 4.092, 17.883], [4.32, 2.018, 16.372], [1.01, 5.179, 13.128], [3.577, 9.896, 16.378], [5.449, 2.469, 18.217], [0.141, 5.57, 17.915], [4.325, 7.66, 18.018], [0.04, 9.171, 18.137], [5.464, 7.596, 21.784], [4.346, 5.845, 22.089], [2.94, 7.585, 21.604], [8.222, 2.353, 23.547], [8.064, 7.485, 19.424], [4.634, 0.546, 18.343], [4.074, 5.894, 19.903], [1.683, 7.595, 23.189], [1.681, 4.094, 23.195], [8.191, 4.099, 21.59], [9.983, 1.673, 15.689], [5.426, 5.782, 18.091], [8.19, 0.603, 21.59], [6.932, 0.6, 23.173], [9.344, 5.764, 19.891], [2.94, 0.589, 19.547], [8.222, 9.35, 23.54], [2.77, 4.164, 19.484], [9.718, 0.604, 18.169], [8.024, 0.623, 19.469], [2.938, 4.087, 21.611], [0.532, 9.347, 23.616], [4.348, 9.346, 22.081], [9.438, 3.948, 18.024], [1.683, 0.595, 23.191], [2.4, 1.518, 14.965], [0.219, 7.6, 21.795], [7.994, 4.098, 19.481], [5.783, 9.349, 23.603], [8.223, 5.853, 23.542], [9.61, 7.407, 18.028], [8.193, 7.597, 21.588], [1.644, 8.022, 17.374], [4.196, 4.12, 18.08], [5.461, 0.599, 21.788], [0.296, 2.387, 18.364], [5.433, 9.297, 17.699], [6.152, 9.133, 15.81], [7.023, 7.314, 17.54], [4.114, 2.415, 19.916], [1.161, 9.66, 15.138], [3.941, 6.013, 14.717], [3.676, 3.011, 14.917], [5.669, 8.154, 13.951], [0.63, 0.859, 14.508], [7.759, 8.202, 16.07], [1.578, 9.47, 19.45], [1.477, 3.967, 17.906], [7.18, 1.073, 17.465], [8.672, 0.725, 16.466], [2.359, 8.529, 15.71], [1.984, 1.077, 17.604], [3.594, 5.306, 12.699], [0.106, 0.864, 12.788], [9.074, 9.406, 16.436], [2.055, 6.838, 14.865], [0.137, 5.404, 15.921], [5.32, 4.339, 12.454], [6.814, 5.894, 19.666]]}, "structure_after_r2SCAN": {"cell_angstrom": [10.5, 10.5, 29.0], "elements": "O O O O O Si Si O Si Si Si O Si Si O O O Si O Si Si O O Si Si Si O O O O O Si O O O O O O O O Si O O O Si O O O O O O O O Si O O O Si Si O Si Si Si O Si O Si O O O O O Hf O O O Hf O Hf O O O O O O O Hf O O O Hf Hf O O O O Hf O O O O O O Hf Hf O Hf O Hf O O Hf O O Hf Hf O O Hf O Hf O Hf O Hf O Hf O O Hf O Hf O O Hf O O O O O O O Hf Hf O O O O Ti Ga Ti Ga Ga O O O Ga Ti O O O O O O Ti O", "tags": "1010110000001111001011010011000100110011101000010101110010110100101101102112222212121122122122212121111111122221112221122112111222121212212112111111111111111111111111", "positions_angstrom": [[9.642, 9.154, 12.482], [6.463, 9.793, 5.381], [8.66, 6.836, 11.816], [7.145, 3.904, 5.762], [7.337, 4.514, 12.244], [9.272, 0.946, 9.139], [5.062, 9.721, 6.219], [4.737, 3.018, 6.305], [2.286, 0.317, 6.298], [1.471, 7.931, 7.568], [6.609, 5.971, 8.654], [3.157, 4.156, 8.035], [0.798, 5.985, 14.355], [9.103, 7.764, 13.038], [1.409, 8.077, 9.198], [10.157, 7.081, 14.006], [5.326, 6.929, 8.28], [5.747, 4.28, 6.496], [2.013, 7.31, 11.717], [3.699, 2.698, 7.495], [10.525, 10.242, 11.659], [4.948, 3.355, 10.989], [3.79, 0.089, 5.662], [2.247, 5.725, 11.914], [8.681, 3.822, 6.33], [6.807, 9.943, 8.648], [9.78, 10.36, 10.218], [3.744, 8.761, 10.358], [4.597, 8.189, 6.109], [6.177, 4.528, 8.047], [0.676, 4.201, 8.674], [4.124, 2.163, 10.266], [8.748, 3.639, 7.95], [8.982, 10.395, 5.442], [7.808, 7.996, 14.024], [6.786, 5.955, 10.239], [1.889, 9.407, 7.01], [8.011, 6.479, 7.933], [9.709, 2.318, 9.875], [7.654, 0.802, 9.001], [2.148, 4.031, 9.327], [4.516, 2.015, 8.714], [5.206, 3.433, 13.723], [9.978, 0.842, 7.658], [9.97, 1.032, 6.042], [5.452, 10.163, 7.758], [8.366, 7.775, 5.619], [2.539, 2.655, 10.155], [2.732, 6.909, 7.315], [1.517, 9.745, 11.284], [0.962, 0.732, 5.434], [4.158, 7.983, 14.648], [4.444, 0.73, 10.959], [2.168, 8.453, 10.582], [9.45, 2.54, 5.683], [2.49, 1.681, 7.172], [5.207, 5.79, 15.867], [7.912, 9.303, 5.96], [4.945, 9.676, 10.94], [6.284, 9.354, 10.051], [9.066, 6.73, 6.674], [8.036, 5.5, 11.193], [4.341, 6.862, 6.97], [4.889, 5.607, 6.065], [3.231, 0.922, 16.15], [9.337, 5.275, 5.992], [9.712, 3.778, 9.218], [5.386, 9.284, 12.456], [0.046, 7.358, 7.004], [2.258, 5.21, 10.396], [9.199, 4.844, 10.297], [7.828, 9.237, 7.594], [9.785, 9.302, 21.827], [1.781, 5.989, 19.104], [5.674, 6.457, 13.343], [0.398, 0.552, 21.548], [7.116, 7.551, 22.918], [5.965, 2.302, 23.357], [4.526, 2.3, 21.838], [3.157, 9.293, 23.3], [9.531, 9.211, 19.636], [0.713, 5.802, 23.363], [2.937, 4.605, 15.027], [5.966, 5.805, 23.357], [7.005, 2.238, 19.513], [9.544, 2.304, 19.703], [7.117, 4.052, 22.923], [3.156, 5.796, 23.311], [4.237, 9.268, 19.742], [0.398, 4.05, 21.551], [9.782, 2.302, 21.83], [3.007, 7.634, 19.194], [3.12, 0.55, 21.352], [5.645, 4.05, 21.541], [3.156, 2.292, 23.316], [7.076, 9.334, 18.924], [9.784, 5.802, 21.826], [1.768, 2.241, 19.591], [0.713, 2.299, 23.367], [6.857, 4.047, 17.649], [4.48, 2.002, 16.143], [1.091, 5.177, 12.945], [3.722, 9.886, 16.157], [5.626, 2.431, 17.987], [0.304, 5.538, 17.724], [4.473, 7.592, 17.771], [0.2, 9.138, 17.881], [5.647, 7.548, 21.532], [4.528, 5.798, 21.837], [3.123, 7.538, 21.352], [8.404, 2.306, 23.295], [8.233, 7.446, 19.182], [4.786, 0.527, 18.113], [4.26, 5.841, 19.661], [1.865, 7.547, 22.937], [1.863, 4.047, 22.943], [8.373, 4.052, 21.338], [10.159, 1.722, 15.569], [5.599, 5.732, 17.851], [8.373, 0.556, 21.338], [7.114, 0.552, 22.921], [9.531, 5.726, 19.642], [3.09, 0.559, 19.299], [8.404, 9.302, 23.288], [2.947, 4.118, 19.239], [9.891, 0.563, 17.945], [8.197, 0.59, 19.233], [3.12, 4.04, 21.359], [0.714, 9.3, 23.364], [4.53, 9.298, 21.829], [9.597, 3.912, 17.786], [1.865, 0.548, 22.939], [2.547, 1.553, 14.752], [0.401, 7.552, 21.543], [8.16, 4.051, 19.236], [5.965, 9.302, 23.351], [8.405, 5.806, 23.29], [9.768, 7.38, 17.776], [8.375, 7.55, 21.336], [1.802, 7.963, 17.143], [4.357, 4.075, 17.824], [5.643, 0.552, 21.536], [0.459, 2.354, 18.106], [5.55, 9.259, 17.535], [6.284, 9.137, 15.656], [7.183, 7.258, 17.316], [4.292, 2.384, 19.677], [1.266, 9.722, 15.024], [4.058, 6.013, 14.538], [3.783, 3.088, 14.791], [5.781, 8.186, 13.833], [0.774, 0.925, 14.349], [7.892, 8.198, 15.886], [1.762, 9.431, 19.186], [1.638, 3.94, 17.684], [7.35, 1.065, 17.253], [8.84, 0.718, 16.262], [2.47, 8.53, 15.51], [2.148, 1.066, 17.365], [3.691, 5.369, 12.552], [0.198, 0.999, 12.651], [9.209, 9.398, 16.216], [2.146, 6.885, 14.596], [0.298, 5.379, 15.738], [5.479, 4.465, 12.344], [6.998, 5.847, 19.434]]}, "run_times": ["melt and quench of 2 cells with the learned potential PET-MAD, 64 runs (166 atoms): 3,446 to 5,649 s each on 4 vCPUs (AMD EPYC).", "r²SCAN relaxation, 128 runs (166 atoms): 92 to 744 s each on 16 vCPUs (AMD EPYC, Intel Xeon).", "HSE06 single point, 4 runs (166 atoms): 446 to 1,304 s each on 16 vCPUs (AMD EPYC, Intel Xeon)."]}